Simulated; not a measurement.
{"formula": "CsCaCo2Cl8", "space_group": "P-1", "property": "band gap", "method": {"name": "HSE06, without phonons or spin–orbit coupling", "program": "dft", "known_error": "In our tests on 44 magnetic insulators of 3d metals, HSE06 missed the measured gap, mostly an edge of absorption, by 0.7 eV on average, and was usually too wide."}, "notes": ["Whether the gap is direct is judged in the zone of the magnetic cell, which is twice as large as the crystal's primitive cell and folds its bands.", "HSE06 can hold up moments and open a false gap in a compound that is really a metal, as many with one d electron or a mixed valence are.", "The remaining notes are on the crystal's structure and ground state.", "r²SCAN+U+rVV10 can choose the wrong magnetic order, or give one to a crystal that really has none."], "caution": "The crystal's structure or ground state is in some doubt; see the notes after the results.", "values": {"band_gap_eV": 0.27, "gap_type": "direct", "least_direct_gap_eV": 0.27, "sizes_of_the_largest_moments_within_atomic_spheres_μB": {"Co": 2.75, "Cl": 0.19}}, "structure": {"cell": {"a": 6.421, "b": 6.432, "c": 9.782, "alpha": 71.58, "beta": 71.65, "gamma": 60.12}, "sites": [["Cs", "1a", 0, 0, 0], ["Ca", "1h", 0.5, 0.5, 0.5], ["Co", "2i", 0.2449, 0.253, 0.2486], ["Cl", "2i", 0.102, 0.4363, 0.6711], ["Cl", "2i", 0.2094, 0.9033, 0.3267], ["Cl", "2i", 0.3088, 0.3448, 0.0071], ["Cl", "2i", 0.4362, 0.791, 0.6768]], "relaxed_in": "r²SCAN+U+rVV10 (U = 2.3 eV on Co)", "starting_structure": "a calculated one from the Alexandria database"}, "ground_state": {"method": "r²SCAN+U+rVV10", "program": "dft", "energy_above_hull_meV_per_atom": 78, "band_gap_eV": 0.12, "magnetic_order": "antiferromagnetic", "kind_of_order_is_decided_in_this_method": false}, "notes_on_the_results": {"notes": ["The remaining notes are on the crystal's structure and ground state.", "The crystal's relaxation began in space group R-3 with 12 atoms in the primitive cell, and didn't keep that symmetry.", "The magnetic order is undecided, since the lowest states are too close to rank with confidence."]}, "run_times": {"this_property": ["HSE06 single point with band energies, 3 runs (24 atoms, 18 k-points, spin-polarised): from 83 s to 1.7 min (both of those: bands at 7 k-points) on 32 vCPUs (Intel Xeon), summing to 4.7 min.", "PBEsol+U single point, 2 runs (24 atoms, 8 k-points, spin-polarised): 20 to 26 s each on 4 vCPUs (Intel Xeon).", "PBEsol+U search for the lowest filling of the orbitals (24 atoms, 8 k-points, spin-polarised, light settings): 4.0 min on 4 vCPUs (Intel Xeon).", "Together these used 2.8 vCPU-hours."]}}